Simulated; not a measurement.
{"formula": "CrTe2", "space_group": "P-3m1", "property": "sound speeds, the Debye temperature, and rough estimates of the thermal conductivity", "method": {"name": "Christoffel's equation for sound, starting from the crystal as relaxed in r²SCAN+D4", "program": "dft", "run_in": "r²SCAN+D4", "by_quantity": ["Debye temperature, longitudinal speed of sound, transverse speed of sound: r²SCAN+D4, from the elastic constants"], "in_general": "The elastic constants, from strained cells in the ground state's own method, give the speeds and the Debye temperature. Cahill's model gives the conductivity of a glass, and Slack's formula a rough one for the crystal, with no scattering calculated and the anharmonicity guessed from Poisson's ratio. In our test on 51 measured crystals, with r²SCAN's elastic constants, Slack's was typically off by a factor of 2.6, either way. The ground state's own program gives the stresses. Our own scripts fit the elastic constants to them, and apply the published formulas.", "caveats": ["The ground state's runs didn't search the filling of the open d or f shell, so a state of lower energy, perhaps with a gap, may have been missed."]}, "structure": {"cell": {"a": 3.84, "c": 6.127}, "sites": [["Cr", "1a", 0, 0, 0], ["Te", "2d", "1/3", "2/3", 0.2509]], "relaxed_in": "r²SCAN+D4", "starting_structure": "a calculated one from the Materials Project"}, "values": {"longitudinal_sound_speed_of_a_polycrystal_in_km/s": 2.99, "shear_sound_speed_of_a_polycrystal_in_km/s": 1.54, "Debye_mean_of_the_sound_speeds_in_km/s": 1.68, "highest_sound_speed_in_any_direction_in_km/s": 3.45, "lowest_sound_speed_in_any_direction_in_km/s": 1.18, "acoustic_impedance_of_a_polycrystal_in_MRayl": 19.5, "Debye_temperature_from_the_elastic_constants_in_K": 168, "least_lattice_thermal_conductivity_at_300_K_by_Cahill's_model_in_W/(m_K)": 0.38, "lattice_thermal_conductivity_at_300_K_by_Slack's_formula_in_W/(m_K)": null}, "notes_on_the_results": {"notes": ["Sound, from the elastic constants by the DFT code's r²SCAN+D4: in a polycrystal 2.99 km/s lengthwise and 1.54 in shear, from a bulk modulus of 37.7 GPa, a shear modulus of 15.6 GPa and a density of 6.52 g/cm³. Its acoustic impedance is 19.5 MRayl.", "The three waves' speeds in km/s are 3.40, 2.05 and 1.18 along a; 2.64, 1.30 and 1.30 along c. Over all directions they range from 1.18 to 3.45.", "Debye temperature: 168 K, from a mean speed of 1.68 km/s, which is over the single crystal's directions and weights the slowest waves most.", "Cahill's model gives 0.38 W/(m K) at 300 K for the conductivity that its lattice would have as a glass, which is roughly the least that it could have.", "In r²SCAN+D4 it is a metal, whose electrons carry and scatter heat, so Slack's estimate is left out.", "A scan of these strained cells with the program dftd4 found no sharp step in D4."]}, "run_times": {"this_calculation": ["r²SCAN+D4 relaxation in a fixed cell for the elastic constants, 5 runs (3 atoms, 4,332 k-points, spin-polarised): from 42 s (1 step) to 3.4 min (5 steps) on 16 vCPUs (AMD EPYC), summing to 11 min.", "dftd4, D4 dispersion coefficients under strain (3 atoms): 2 s on 4 vCPUs (AMD EPYC).", "Together these used 3.0 vCPU-hours."]}}